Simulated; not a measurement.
{"formula": "Mg3Ni2Si4", "space_group": "C2/m", "property": "plasma frequency and Fermi velocity", "method": {"name": "r²SCAN", "program": "The DFT code and BoltzTraP2 26.3.1", "known_error": "In our tests on 28 metals, its plasma frequencies missed the measured ones by 13% in the median and were mostly too high, most of all in the magnets Fe and FeSn, at 1.7 and 2.6 times the measured."}, "notes": ["BoltzTraP2 interpolated the bands from 1107 irreducible k-points. The sums over the Fermi surface are at 300 K, without spin–orbit coupling. The plasma frequency is Drude's, unscreened. All electrons are taken to have one mean free path λ, which isn't calculated. Correlations that make electrons heavier are left out."], "structure": {"cell": {"a": 9.701, "b": 3.968, "c": 7.483, "beta": 105.49}, "sites": [["Mg", "2a", 0, 0, 0], ["Mg", "4i", 0.3835, 0, 0.3107], ["Ni", "4i", 0.3149, 0, 0.6393], ["Si", "4i", 0.0946, 0, 0.418], ["Si", "4i", 0.2776, 0, 0.9223]], "relaxed_in": "r²SCAN", "starting_structure": "a calculated one from the Alexandria database"}, "values": {"plasma_frequency_eV": 4.91, "rms_fermi_velocity_1e5_m_per_s": 6.0, "resistivity_times_mean_free_path_1e-16_ohm_m2": 13.1, "lowest_plasma_frequency_eV": 3.26, "highest_plasma_frequency_eV": 6.56, "resistivity_times_mean_free_path_along_best_axis_1e-16_ohm_m2": 7.73, "resistivity_times_mean_free_path_along_worst_axis_1e-16_ohm_m2": 24.9}, "ground_state": {"method": "r²SCAN", "program": "dft", "energy_above_hull_meV_per_atom": 91, "magnetic_order": "none"}, "notes_on_the_results": {"notes": ["The plasma frequency is 6.56 eV along b, 4.31 at 16° from a and 3.26 at 16° from the normal to the ab plane, with a root mean square of 4.91. On their own k-mesh, these sums have 0.39 states per eV and atom at the Fermi level.", "The resistivity times λ is 7.73 × 10⁻¹⁶ Ω m² along b, 16.8 at 16° from a and 24.9 at 16° from the normal to the ab plane, with a harmonic mean of 13.1."]}, "run_times": {"this_property": ["r²SCAN single point with band energies, 5 runs (9 atoms, 384 k-points): from 6 s (bands at 431 k-points) to 38 s (bands at 1,107 k-points) on 16 vCPUs, summing to 67 s.", "BoltzTraP2, band interpolation and Boltzmann transport, 3 runs (9 atoms): from 5 s (5 bands, 164 irreducible k-points) to 7 s (5 bands, 1,107 irreducible k-points) on 4 vCPUs (Intel Xeon), summing to 18 s.", "Together these used 19 vCPU-minutes."]}}